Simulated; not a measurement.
{"formula": "LaAl8", "space_group": "I4/mmm", "property": "electric field gradients and quadrupole couplings", "method": {"name": "r²SCAN", "program": "dft", "known_error": "In our tests on 74 crystals, 83 quadrupole couplings of various elements lay typically 10% from the measured ones, and within 25% four times in five, though small ones can be far off."}, "notes": ["The gradients are for atoms at rest. Vzz is the tensor's principal value of largest size. A coupling is the size of eQVzz/h, for the isotope's tabulated quadrupole moment Q (Stone, IAEA, INDC(NDS)-0833, 2021). A site's number counts its element's sites in the structure's order."], "caution": "Some of these results are doubtful; see the notes after them.", "values": {"sites": {"La": {"Vzz_1e21_V_per_m2": -5.39, "asymmetry": 0.0, "isotope": "139La", "quadrupole_coupling_size_MHz": 26.9, "highest_NQR_line_MHz": 5.76}, "Al1": {"Vzz_1e21_V_per_m2": 1.24, "asymmetry": 0.22, "Vzz_axis": "at right angles to c", "isotope": "27Al", "quadrupole_coupling_size_MHz": 4.39, "highest_NQR_line_MHz": 1.3}, "Al2": {"Vzz_1e21_V_per_m2": 1.0, "asymmetry": 0.74, "Vzz_axis": "along c", "isotope": "27Al", "quadrupole_coupling_size_MHz": 3.56, "highest_NQR_line_MHz": 0.982}}}, "structure": {"cell": {"a": 8.903, "c": 4.285}, "sites": [["La", "2a", 0, 0, 0], ["Al", "8h", 0.3134, 0.3134, 0], ["Al", "8i", 0.3501, 0, 0]], "relaxed_in": "r²SCAN", "starting_structure": "a guess, made by putting other elements into a known structure and scaling its cell"}, "ground_state": {"method": "r²SCAN", "program": "dft", "energy_above_hull_meV_per_atom": 154, "magnetic_order": "none"}, "notes_on_the_results": {"notes": ["By Löwdin's projections, Al1's p orbital along the axis of Vzz holds 0.61 electrons, and the two across it 0.68 each on average; Al2's p orbital along the axis of Vzz holds 0.65 electrons, and the two across it 0.69 each on average. These counts move charge from anions to cations, so they compare only between sites with like neighbours, and to about 0.03 electron. In our tests an imbalance of under 0.2 electron followed the gradient poorly.", "At La, a coarser mesh of k-points may change the gradient by up to a quarter, or by 0.04 × 10²¹ V/m² where it is small."]}, "run_times": {"this_property": ["r²SCAN single point with electric field gradients (9 atoms, 2,187 k-points): 9 s on 16 vCPUs (Intel Xeon).", "r²SCAN single point with electric field gradients (9 atoms, 1,029 k-points): 5 s on 4 vCPUs (AMD EPYC).", "r²SCAN single point (9 atoms, 648 k-points): 4 s on 4 vCPUs (AMD EPYC).", "Together these used 3.0 vCPU-minutes."]}}